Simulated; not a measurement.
{"fragment": "F", "formula": "F", "face": "D0₂₃-ZrAl₃(110)", "about": "Part of a network of reactions for the thermal atomic layer deposition of ZrAl3 on itself. The slab was cut from the crystal at rev-vdW-DF2's lattice (a = 4.007, c = 17.296 Å), and is 8.6 Å thick, with its lowest 57% of atoms held and Al outermost. In rev-vdW-DF2 it had the lowest surface energy of 26 endings of 5 low-index faces that aren't polar, each in its smallest cell, at chemical potentials midway between those of the film's equilibria with its two neighbouring solids. In rev-vdW-DF2's tests of this slab with Cl, CO and an adatom, a finer k-mesh than the energies' moved an energy of adsorption by up to 0.03 eV (1.9%), a wider cell (where the site was the same) by 0.01 eV (0.7%), and more held layers by 0.05 eV (3.6%), where the percentages are of those energies' mean size. The film is taken to be this form of the crystal, though it may grow in another, or be amorphous.", "method": "Plane-wave PAW DFT. rev-vdW-DF2 made the structures and vibrations, from starts that learned potentials proposed, and r²SCAN+rVV10, optB88-vdW and RPBE are single points on those structures. optB88-vdW is close kin to rev-vdW-DF2, so their agreement shows little, and RPBE has no dispersion, so it binds large fragments too weakly. A star marks what is adsorbed. Each fragment is alone in its cell on a clean face, where a film that grows is crowded and rough. Energies are electronic, with no zero-point energy unless they say so. The slab is Al66Zr18, with its lowest 48 atoms held, in a cell of 1.47 nm² by 22.5 Å, with a dipole correction. Its k-mesh is 2×2 shifted for structures and 3×3 shifted for energies, which are extrapolated from a Gaussian smearing of 0.2 eV. Each energy had a search for lower electronic states. rev-vdW-DF2's also tested for a magnet, and the other methods have spin only where it found one. Free molecules and solids were relaxed in rev-vdW-DF2 too, in cells and meshes of their own, and each method has one cutoff for them and the slab. Atoms count as bonded within 1.22 times the sum of their covalent radii plus 0.1 Å, and hollows of different stacking aren't told apart. Wavenumbers are with the slab held still, so by the reduced mass the stretch of a bond to one of its atoms is too low, by up to about half where that atom is much the lighter.", "search": "The learned potential PET-MAD relaxed 32 starts, which were made by docking it at random sites. Another learned potential relaxed 48 more starts. DFT relaxed 2 of the proposed structures.", "known_errors": ["Against 9 binding energies of H, O and small molecules on Ru, Rh and Ir, derived from measurements, the mean absolute error was 0.33 eV (29% of the mean size) in rev-vdW-DF2, 0.49 (43%) in r²SCAN+rVV10, 0.33 (29%) in optB88-vdW and 0.29 (25%) in RPBE. In rev-vdW-DF2, all of them were too strong. RPBE's error is mostly that of NH₃ and two alkanes, which it binds too weakly or not at all. In rev-vdW-DF2, 7 differences between them of over 0.2 eV (0.61 on average) were 25% off, and 100% had the right sign. So rev-vdW-DF2 missed our pass mark (0.2 eV and 25%, with differences under 50% off and 85% right in sign). Trends between faces are barely tested. No measured case had a halogen, a precursor or a large ligand, or was on Mo or a compound.", "A random 75 early fragments were searched again, about three times as hard and from another seed. In rev-vdW-DF2 that found a state over 0.1 eV lower (3% of a mean formation energy) in 6 of them, by at most 0.8 eV. The larger ones among them had had about 50 to 65 starts on PET-MAD, where later ones have 112."], "adsorption_energy_eV": {"reaction": "F(g) → F*", "unpaired_electrons_in_the_gas": 1, "rev-vdW-DF2": -5.79, "r²SCAN+rVV10": -5.68, "optB88-vdW": -5.78, "RPBE": -5.3, "range": "0.49 eV, 9% of their mean size (0.11 eV without RPBE)", "signs": "agree"}, "formation_energy_eV": {"reaction": "HF(g) → F* + 0.5 H2(g)", "rev-vdW-DF2": -1.9, "r²SCAN+rVV10": -2.01, "optB88-vdW": -1.98, "RPBE": -1.61, "range": "0.40 eV, 21% of their mean size (0.11 eV without RPBE)", "signs": "agree"}, "desorption": {"about": "Whole, by detailed balance with an ideal gas, assuming that every collision sticks with no barrier, on 15 sites a nm². It may react sooner. The adsorbate's atoms vibrate harmonically on a rigid slab, with imaginary modes and those under 50 cm⁻¹ raised to that, which understates the entropy of what is loosely bound.", "°C": [200, 300, 400], "rev-vdW-DF2_zero_point_change_on_adsorbing_eV": 0.05, "free_energy_of_adsorption_at_10_Pa_eV": {"rev-vdW-DF2": [-4.76, -4.55, -4.34], "r²SCAN+rVV10": [-4.65, -4.44, -4.23], "optB88-vdW": [-4.75, -4.54, -4.33], "RPBE": [-4.27, -4.06, -3.85]}, "log10_rate_constant_per_s": {"rev-vdW-DF2": [-46.5, -35.8, -28.3], "r²SCAN+rVV10": [-45.3, -34.8, -27.5], "optB88-vdW": [-46.4, -35.7, -28.2], "RPBE": [-41.2, -31.5, -24.6], "range": [5.3, 4.3, 3.7], "range_without_RPBE": [1.2, 1.0, 0.8]}}, "in_rev-vdW-DF2": {"bonded": "F to 2 Al", "bonds_to_the_slab_Å": {"F1–Al(s)": [1.9, 1.9]}, "bader_charge_e": -0.98, "work_function_eV": {"clean": 4.21, "with_it": 4.21}, "largest_move_of_a_slab_atom_Å": 0.13, "wavenumbers_cm-1": "152 256 334", "poses_and_their_eV_above_it_on_the_structures_mesh": [["F to 2 Al", 0.0], ["F to 1 Al", 0.27]], "structure_Å": "F1 0.00 0.00 1.18; Al(s) -1.04 -1.06 0.00; Al(s) 1.04 1.06 0.00"}, "run_times": ["a search for a fragment's poses with the learned potential PET-MAD (85 atoms): 51 s on 16 vCPUs (AMD EPYC).", "relaxations with a learned potential, and not DFT (85 atoms): 4 s on one shared H100.", "rev-vdW-DF2 relaxation of a slab, 3 runs (84 to 85 atoms): 34 to 70 s each on 16 vCPUs (AMD EPYC, Intel Xeon).", "rev-vdW-DF2 single point on a slab, with a search for lower electronic states, 3 runs (84 to 85 atoms): 20 to 526 s each on 16 vCPUs (AMD EPYC, Intel Xeon).", "r²SCAN+rVV10 single point on a slab, with a search for lower electronic states, 2 runs (84 to 85 atoms): 74 to 218 s each on 16 vCPUs (AMD EPYC, Intel Xeon).", "optB88-vdW single point on a slab, with a search for lower electronic states, 2 runs (84 to 85 atoms): 92 to 95 s each on 16 vCPUs (Intel Xeon).", "RPBE single point on a slab, with a search for lower electronic states, 2 runs (84 to 85 atoms): 25 to 61 s each on 16 vCPUs (AMD EPYC, Intel Xeon).", "rev-vdW-DF2 force constants of an adsorbate by finite differences in the DFT code (85 atoms): 57 s on 16 vCPUs (AMD EPYC)."]}